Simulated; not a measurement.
{"formula": "Zn2Si2As3P", "space_group": "C2", "property": "pair of antisites", "of": {"defect": "Si and Zn on each other's sites", "charge": 0}, "method": {"name": "r²SCAN supercell, relaxed in a fixed cell", "program": "dft", "known_error": "It wasn't checked against measurement; in our tests larger cells changed it by up to 0.52 eV, and may change it by more where the two atoms aren't neighbours or leave their sites."}, "notes": ["Two nearby atoms of unlike elements, from among As, Si and Zn, were exchanged in a supercell of 64 atoms that repeats every 11.1 Å, and all atoms were relaxed in the fixed cell.", "Only the neutral defect was calculated, though in a crystal with a gap a charged one may cost less.", "An element's sites are numbered in the order in which the structure lists them.", "The remaining notes are on the crystal's structure and ground state.", "The gap in r²SCAN is typically 20 to 30% too narrow, by our tests."], "structure": {"cell": {"a": 12.112, "b": 5.557, "c": 5.537, "beta": 116.85}, "sites": [["Zn", "4c", 0.1212, 0, 0.8621], ["Si", "4c", 0.1232, 0.514, 0.3786], ["As", "2a", 0, 0.2726, 0], ["As", "4c", 0.2499, 0.7599, 0.2611], ["P", "2b", 0, 0.74, 0.5]], "relaxed_in": "r²SCAN", "starting_structure": "a calculated one from the Materials Project"}, "values": {"energy_to_exchange_two_nearby_atoms_eV": 1.17}, "ground_state": {"method": "r²SCAN", "program": "dft", "energy_above_hull_meV_per_atom": 4, "magnetic_order": "none"}, "notes_on_the_results": {"notes": ["The cheapest pair is Si–Zn (4.03 Å), whose exchange takes 1.17 eV.", "The mean distance to the atoms that were nearest to each site goes from 2.34 to 2.39 Å with Zn on Si's site (3 As and 1 P, which end at 2.31 to 2.48 Å) and from 2.43 to 2.38 Å with Si on Zn's site (3 As and 1 P).", "The crystal's gap in r²SCAN is 1.43 eV, and the swap leaves no level deep in it, and no free electrons or holes.", "A learned potential (PET-OMat) gave DFT its first guesses, and found no other low minimum by pushing the atoms around this pair, leaving aside any in which it goes back. Also relaxed: Si–Zn (3.81 Å), 0.01 eV higher; Si–Zn (3.92 Å), 0.03 eV higher; Si–Zn (3.78 Å), 0.03 eV higher; Si–Zn (3.89 Å), 0.03 eV higher; Si–Zn (3.94 Å), 0.03 eV higher; As1–Si (2.37 Å), 0.73 eV higher; As2–Si (2.36 Å), 0.74 eV higher. Further pairs were relaxed only with that potential, which puts As1–Zn (2.46 Å) and As2–Zn (2.44 Å) higher, though it can misrank them."]}, "run_times": {"this_property": ["The learned potential PET-OMat, relaxations of a supercell with an antisite pair (64 atoms, 10 defect positions): 22 s on 16 vCPUs (AMD EPYC).", "r²SCAN relaxation in a fixed cell, 9 runs (64 atoms, 4 k-points): from 12 s (4 steps) to 71 s (5 steps) on 16 vCPUs, summing to 5.7 min.", "r²SCAN single point, 22 runs (64 atoms): from 15 s (4 k-points, spin-polarised) to 2.5 min (16 k-points) on 16 vCPUs, summing to 18 min.", "r²SCAN single point, 2 runs (8 atoms): 6 s (32 k-points) and 26 s (128 k-points) on 4 vCPUs (Intel Xeon).", "Together these used 6.4 vCPU-hours.", "Its runs, timed or not, include those on the perfect crystal."]}}